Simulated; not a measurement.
{"formula": "Tl3Tm2SbS6", "space_group": "C2/m", "property": "band gap", "method": {"name": "HSE06, without phonons or spin–orbit coupling, but for the values that name the coupling", "program": "our DFT code", "known_error": "In our tests on six semiconductors with 4f electrons in the core, HSE06's gap was narrower than the measured one, mostly an edge of absorption, by 0.35 eV on average and by up to 0.6."}, "notes": ["Real 4f levels can lie within the gap, and absorb light below it.", "Coordinates of k are in the reciprocal axes of the conventional cell.", "The remaining notes are on the crystal's structure and ground state.", "Tm is calculated as trivalent, with its 4f electrons held in the core, so their moment and levels are left out. Its PAW file is pslibrary's, regenerated with an added f projector that was set by agreement with VASP.", "Tm's empty 4f level may really lie below the conduction band, and narrow the gap.", "The ground state's values with spin–orbit coupling are our DFT code's without it, plus the changes that VASP finds in r²SCAN, since our DFT code can't add it with our PAW files that hold 4f electrons in the core."], "caution": "The crystal's structure or ground state is in some doubt; see the notes after the results.", "values": {"band_gap_eV": 1.37, "gap_type": "indirect", "valence_top_at": "zone-boundary point k = (0, 0, 0.5)", "conduction_bottom_at": "zone-boundary point k = (0, 1, 0)", "least_direct_gap_eV": 1.74, "least_direct_gap_at": "zone-boundary point k = (0, 1, 0)", "band_gap_with_spin_orbit_eV": 1.25, "least_direct_gap_with_spin_orbit_eV": 1.63}, "structure": {"cell": {"a": 6.851, "b": 11.872, "c": 7.759, "beta": 107.12}, "sites": [["Tl", "2a", 0, 0, 0], ["Tl", "4g", 0, 0.3335, 0], ["Tm", "4h", 0, 0.1666, 0.5], ["Sb", "2d", 0, 0.5, 0.5], ["S", "4i", 0.228, 0, 0.6987], ["S", "8j", 0.2353, 0.3309, 0.6985]], "relaxed_in": "r²SCAN+rVV10", "starting_structure": "a calculated one from the Alexandria database"}, "ground_state": {"method": "r²SCAN+rVV10", "program": "our DFT code", "energy_above_hull_meV_per_atom": 11, "band_gap_eV": 1.06, "band_gap_with_spin_orbit_eV": 0.94, "magnetic_order_without_4f_moments": "none"}, "notes_on_the_results": {"notes": ["The gap with spin–orbit coupling is HSE06's, less the 0.12 eV that the coupling takes from the gap in VASP's r²SCAN on this structure. That is only an estimate, and may be too wide, since VASP's band edges weren't searched for. The least direct gap with it is estimated in the same way. The coupling can't be added in our DFT code, since our PAW files with 4f electrons in the core are only scalar-relativistic.", "The remaining notes are on the crystal's structure and ground state.", "The ground state's band edges weren't searched for again with spin–orbit coupling, so its gap with that may be too wide."]}, "run_times": {"this_property": ["Our DFT code, HSE06 single point with band energies (12 atoms, 48 k-points, bands at 2 k-points): 2.0 min on 16 vCPUs (Intel Xeon)."]}}